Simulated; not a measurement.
{"formula": "Yb4Bi3O12", "space_group": "P1", "property": "relaxed structure and formation energy", "method": {"name": "r²SCAN", "program": "dft", "known_error": "On oxides and halides in our tests, it missed measured formation enthalpies by 0.07 eV per atom and volumes by 1% on average. Its competing phases and elements may have used any of our builds. Put on one zero, their energies agreed within 0.13 meV per atom in nine of ten, but about one magnetic run in fifty ended in another state."}, "notes": ["The values with spin–orbit coupling rest on a further run, with no atom moved and the spins started along c. All the others leave it out. In our tests on four compounds of Pb, formation energies lay 0.12 eV per atom below measured enthalpies on average without the coupling, and 0.03 below with it.", "The hull is built from a list of measured and predicted phases of these elements, in the same method. Most of those were relaxed by a learned potential and then loosely by DFT, which in a few left the potential's cell as it was.", "Without spin–orbit coupling, which lowers free atoms of Tl, Pb, Bi and Po, the cohesive energy is too high.", "A label such as Yb1 counts that element's sites, in the structure's order.", "The formation energy is relative to fcc Yb, rhombohedral Bi and O₂ molecules.", "Our list of phases has no other structure of this formula, so none was compared.", "r²SCAN binds trivalent Yb too weakly, by about 0.6 eV for each Yb atom beyond its usual error, and divalent YbCl₂ by 0.4, in our tests against measurement. It also puts Yb's filled 4f levels too high, which narrows the gap of a compound of divalent Yb or closes it.", "Its gap is called direct or indirect in the zone of the magnetic cell, which is twice as large as the crystal's primitive cell and folds its bands.", "Beside the open 4f shell of trivalent Ce, Eu or Yb, the gap in r²SCAN usually opens at the 4f levels, and was 4 to 8 times too narrow in our tests on five oxides.", "r²SCAN can choose the wrong magnetic order, or give one to a crystal that really has none."], "caution": "Some of these results are doubtful; see the notes after them.", "structure": {"cell": {"a": 6.484, "b": 6.493, "c": 6.548, "alpha": 99.42, "beta": 98.98, "gamma": 99.02}, "sites": [["Yb", "1a", 0, 0, 0], ["Yb", "1a", 0.0876, 0.5559, 0.2513], ["Yb", "1a", 0.3006, 0.1651, 0.5274], ["Yb", "1a", 0.8404, 0.4682, 0.7017], ["Bi", "1a", 0.3738, 0.7178, 0.7819], ["Bi", "1a", 0.5521, 0.2603, 0.0749], ["Bi", "1a", 0.7011, 0.8681, 0.3989], ["O", "1a", 0.0133, 0.9294, 0.3386], ["O", "1a", 0.1042, 0.6804, 0.9622], ["O", "1a", 0.12, 0.4405, 0.56], ["O", "1a", 0.267, 0.2757, 0.2154], ["O", "1a", 0.2676, 0.0513, 0.8199], ["O", "1a", 0.3801, 0.7947, 0.4216], ["O", "1a", 0.5195, 0.4262, 0.8094], ["O", "1a", 0.6345, 0.9215, 0.0834], ["O", "1a", 0.648, 0.1764, 0.4873], ["O", "1a", 0.7433, 0.547, 0.316], ["O", "1a", 0.7873, 0.8083, 0.7025], ["O", "1a", 0.8761, 0.2941, 0.9826]], "relaxed_in": "r²SCAN", "before_relaxation": {"source": "a guess, made by putting other elements into another crystal's structure, and relaxing or resizing it with learned potentials", "space_group": "P1", "cell": {"a": 6.504, "b": 6.51, "c": 6.543, "alpha": 99.4, "beta": 99.12, "gamma": 99.08}, "sites": [["Yb", "1a", 0, 0, 0], ["Yb", "1a", 0.0842, 0.5528, 0.2499], ["Yb", "1a", 0.299, 0.1664, 0.5267], ["Yb", "1a", 0.8372, 0.467, 0.701], ["Bi", "1a", 0.3736, 0.7168, 0.7801], ["Bi", "1a", 0.5515, 0.2556, 0.077], ["Bi", "1a", 0.6997, 0.8642, 0.3974], ["O", "1a", 0.0128, 0.9284, 0.3377], ["O", "1a", 0.1028, 0.6808, 0.9623], ["O", "1a", 0.1181, 0.4409, 0.5607], ["O", "1a", 0.2592, 0.2723, 0.2148], ["O", "1a", 0.2649, 0.0444, 0.8151], ["O", "1a", 0.3779, 0.7898, 0.4272], ["O", "1a", 0.5171, 0.424, 0.8002], ["O", "1a", 0.6321, 0.9108, 0.0798], ["O", "1a", 0.6452, 0.1753, 0.4783], ["O", "1a", 0.7467, 0.5457, 0.3212], ["O", "1a", 0.7812, 0.8082, 0.7053], ["O", "1a", 0.8773, 0.2928, 0.9775]]}}, "values": {"formation_energy_eV_per_atom": -2.356, "energy_above_hull_meV_per_atom": 14, "cohesive_energy_eV_per_atom": 4.94, "band_gap_eV": 0.28, "gap_is_direct": false, "least_direct_gap_eV": 0.33, "density_g_per_cm3": 9.51, "volume_Å3_per_atom": 13.89, "magnetic_order": "antiferromagnetic", "kind_of_order_is_decided_in_this_method": true, "net_moment_μB_per_formula_unit": 0.0, "formation_energy_with_spin_orbit_eV_per_atom": -2.303, "band_gap_with_spin_orbit_eV": 0.26, "dimensions_of_bonding": 3, "is_polar": true, "nearest_neighbours_Å": {"Bi–O": 2.09, "Yb–O": 2.18}, "neighbours": {"Yb1, Yb2 and Yb3": "7 O at 2.19 to 2.55 Å", "Yb4": "7 O (6 at 2.18 to 2.31 and 1 at 2.66 Å)", "Bi1": "7 O (6 at 2.26 to 2.49 and 1 at 2.80 Å)", "Bi2": "7 O (6 at 2.19 to 2.35 and 1 at 2.84 Å)", "Bi3": "6 O at 2.09 to 2.14 Å [BiO₆ octahedron, angles 80 to 101°]", "O1 and O4": "1 Bi at 2.11 to 2.20 Å and 3 Yb at 2.26 to 2.54 Å", "O2 and O3": "3 Yb at 2.18 to 2.31 Å and 1 Bi at 2.26 to 2.35 Å", "O5": "2 Yb at 2.19 and 2.26 Å and 2 Bi at 2.35 and 2.36 Å", "O6": "2 Bi at 2.10 and 2.49 Å and 2 Yb at 2.26 and 2.55 Å", "O7": "2 Bi at 2.19 and 2.27 Å and 2 Yb at 2.29 and 2.39 Å", "O8": "3 Bi (1 at 2.14, 1 at 2.35 and 1 at 2.43 Å) and 1 Yb at 2.51 Å", "O9 and O11": "2 Bi (1 at 2.09 and 1 at 2.80 to 2.84 Å) and 2 Yb at 2.23 to 2.30 Å", "O10": "2 Bi at 2.14 and 2.28 Å and 2 Yb at 2.33 and 2.66 Å", "O12": "3 Yb (1 at 2.20, 1 at 2.31 and 1 at 2.32 Å) and 1 Bi at 2.26 Å"}, "shortest_distances_of_other_pairs_Å": {"Yb–Bi": 3.5, "Yb–Yb": 3.58, "Bi–Bi": 3.64}, "lowest_mixture_of_other_formulas": [{"formula": "Yb6BiO12", "space_group": "R-3", "share_of_atoms": 0.667, "formation_energy_eV_per_atom": -2.95, "structure_is_by_analogy": true}, {"formula": "Bi4O7", "space_group": "P-1", "share_of_atoms": 0.289, "formation_energy_eV_per_atom": -1.197, "structure_is_from": "the Materials Project"}, {"formula": "Bi2O3", "space_group": "P2_1/c", "share_of_atoms": 0.044, "formation_energy_eV_per_atom": -1.284, "structure_is_from": "the Materials Project"}], "energy_above_that_mixture_meV_per_atom": 14}, "notes_on_the_results": {"notes": ["DFT reaches this structure both by itself and after a learned potential has taken the relaxation's first steps. No distortion of lower symmetry was looked for, except any that an order of spins or orbitals brings, so the crystal may be unstable against one.", "Through their 7 O, Yb1, Yb3 and Yb4 each share edges with 4 Yb and 5 Bi, and corners with 2 Yb and 1 Bi. Through its 7 O, Yb2 shares edges with 6 Yb and 3 Bi, and corners with 3 Bi. Through their 7 O, Bi1 and Bi2 each share edges with 7 Yb and 2 Bi, and corners with 1 Yb and 2 Bi. Through its 6 O, Bi3 shares edges with 4 Yb and 2 Bi, and corners with 4 Yb and 2 Bi (Bi–O–Bi 130 to 133°).", "The relaxed crystal is itself among the listed phases, one built by analogy with a form of Y₄Zr₃O₁₂.", "Spin–orbit coupling changes the gap by at most a third, and on average narrows the direct gaps by under a third of the least one, so the bands are taken not to be inverted by it. Its band edges weren't searched for again with spin–orbit coupling, so its gap with that may be too wide."]}, "run_times": {"relaxation_and_ground_state": ["The learned potential PET-MAD, first guess at the structure, which DFT may not use (19 atoms): 14 s on 4 vCPUs (Intel Xeon).", "r²SCAN single point, 46 runs: from 25 s (38 atoms, 48 k-points, spin-polarised, light settings) to 2.9 min (38 atoms, 84 k-points, spin-polarised) on 16 vCPUs, summing to 52 min.", "r²SCAN relaxation, 2 runs (19 atoms, spin-polarised): 97 s (60 k-points, 6 steps) and 3.1 min (168 k-points, 10 steps) on 16 vCPUs (Intel Xeon).", "r²SCAN single point with band energies, 3 runs (38 atoms, spin-polarised): from 61 s (24 k-points, bands at 11 k-points) to 5.1 min (84 k-points, bands at 144 k-points) on 16 vCPUs (Intel Xeon), summing to 9.2 min.", "r²SCAN+SOC single point with band energies (38 atoms, 24 k-points, bands at 11 k-points): 2.8 min on 16 vCPUs (Intel Xeon).", "Together these used 18 vCPU-hours."]}}